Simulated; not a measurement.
{"series": "Monolayers with Zr on the site of a cation beside H as an adatom", "what_changes": "the host", "about": "These values are gathered from the members' own records, and the series may have further members that aren't given here. A pair of members is compared in the methods that have both. The methods disagree on it if two put it in opposite orders, each by more than any stated margin, and it's otherwise too close to tell if one is within that margin. Signs are counted likewise. A percentage is null where the mean size is within the margin. Agreement between methods doesn't show that they're right.", "quantities": [{"quantity": "the neutral defect's formation energy, with every element from its own phase, in eV", "methods_and_checks": ["Plane-wave DFT, of single defects or pairs in free-standing monolayers, in cells of 72 to 252 sites at Γ, with no spin–orbit coupling. Each charge's lowest shape and spin was searched for, and charged cells are corrected to a lone defect. HSE06, r²SCAN+rVV10 and rev-vdW-DF2 are relaxed on their own lattices. The screened hybrid, whose exact exchange follows the sheet's screening, is a single point on HSE06's structure. X_Y is X on a site of Y, v a vacancy, ad an adatom and i an interstitial. The levels missed their lab check, by about 15% of the gap against 12 that were measured on substrates, and ordered those no better than chance. HSE06's type of doping was right in 24 of 26 cases. No formation energy was checked against a measurement."], "members": [{"member": "Zr_Mo–H_ad in MoS₂", "note": "At the charge 0 the same atoms were 0.1 eV lower as another defect, in HSE06, which isn't counted.", "HSE06": -0.12, "r²SCAN+rVV10": -0.27, "rev-vdW-DF2": 0.0}, {"member": "Zr_W–H_ad in WS₂", "note": "At the charge 0 the same atoms were 0.4 eV lower as another defect, in HSE06, which isn't counted.", "HSE06": -0.17, "r²SCAN+rVV10": -0.34, "rev-vdW-DF2": -0.07}, {"member": "Zr_W–H_ad in WSe₂", "note": "At the charge 0 the same atoms were 0.9 eV lower as another defect, in HSE06, which isn't counted.", "HSE06": -0.56, "r²SCAN+rVV10": -0.72, "rev-vdW-DF2": -0.5}, {"member": "Zr_Mo–H_ad in MoSe₂", "note": "At the charge 0 the same atoms were 0.7 eV lower as another defect, in HSE06, which isn't counted.", "HSE06": -0.27, "r²SCAN+rVV10": -0.37, "rev-vdW-DF2": -0.16}, {"member": "Zr_Mo–H_ad in MoTe₂", "note": "At the charge 0 the same atoms were 0.9 eV lower as another defect, in HSE06, which isn't counted.", "HSE06": -0.6, "r²SCAN+rVV10": -0.67, "rev-vdW-DF2": -0.46}], "agreement": {"margin": 0.1, "all methods": {"on_each_member's_sign": {"agree": 3, "disagree": 0, "too_close_to_tell": 2}, "on_each_pair's_order": {"agree": 6, "disagree": 0, "too_close_to_tell": 4}}, "r²SCAN+rVV10 against HSE06": {"on_each_member's_sign": {"agree": 5, "disagree": 0}, "on_each_pair's_order": {"agree": 6, "disagree": 0, "too_close_to_tell": 4}, "mean_difference": -0.13, "mean_absolute_difference_as_percent_of_the_mean_size": 37.8, "mean_absolute_difference_in_changes_between_members_as_percent_of_their_mean_size": 19.3}, "rev-vdW-DF2 against HSE06": {"on_each_member's_sign": {"agree": 3, "disagree": 0, "too_close_to_tell": 2}, "on_each_pair's_order": {"agree": 7, "disagree": 0, "too_close_to_tell": 3}, "mean_difference": 0.106, "mean_absolute_difference_as_percent_of_the_mean_size": 30.8, "mean_absolute_difference_in_changes_between_members_as_percent_of_their_mean_size": 13.3}}}, {"quantity": "the (+1/0) level, in eV above the middle of each method's own gap", "methods_and_checks": ["Plane-wave DFT, of single defects or pairs in free-standing monolayers, in cells of 72 to 252 sites at Γ, with no spin–orbit coupling. Each charge's lowest shape and spin was searched for, and charged cells are corrected to a lone defect. HSE06, r²SCAN+rVV10 and rev-vdW-DF2 are relaxed on their own lattices. The screened hybrid, whose exact exchange follows the sheet's screening, is a single point on HSE06's structure. X_Y is X on a site of Y, v a vacancy, ad an adatom and i an interstitial. The levels missed their lab check, by about 15% of the gap against 12 that were measured on substrates, and ordered those no better than chance. HSE06's type of doping was right in 24 of 26 cases. No formation energy was checked against a measurement."], "members": [{"member": "Zr_Mo–H_ad in MoS₂", "note": "HSE06's gap is 2.22 eV. At the charge +1 the same atoms were 0.2 eV lower as another defect, in r²SCAN+rVV10's rough search, which isn't counted. At the charge 0 the same atoms were 0.1 eV lower as another defect, in HSE06, which isn't counted.", "HSE06": -1.17, "screened hybrid": -1.14, "r²SCAN+rVV10": -1.1, "rev-vdW-DF2": -1.09}, {"member": "Zr_W–H_ad in WS₂", "note": "HSE06's gap is 2.36 eV. The defect overlaps its images, so this value depends on the cell's size. In r²SCAN+rVV10 it moves by -0.13 eV from Γ to the zone's boundary. At the charge +1 the same atoms were 0.5 eV lower as another defect, in r²SCAN+rVV10's rough search, which isn't counted. At the charge 0 the same atoms were 0.4 eV lower as another defect, in HSE06, which isn't counted.", "HSE06": -1.32, "screened hybrid": -1.29, "r²SCAN+rVV10": -1.21}, {"member": "Zr_W–H_ad in WSe₂", "note": "HSE06's gap is 2.08 eV. The defect overlaps its images, so this value depends on the cell's size. In r²SCAN+rVV10 it moves by -0.21 eV from Γ to the zone's boundary. At the charge +1 the same atoms were 1.0 eV lower as another defect, in r²SCAN+rVV10's rough search, which isn't counted. At the charge 0 the same atoms were 0.9 eV lower as another defect, in HSE06, which isn't counted.", "HSE06": -1.25, "screened hybrid": -1.21, "r²SCAN+rVV10": -1.1, "rev-vdW-DF2": -1.04}, {"member": "Zr_Mo–H_ad in MoSe₂", "note": "HSE06's gap is 1.98 eV. The defect overlaps its images, so this value depends on the cell's size. In r²SCAN+rVV10 it moves by -0.14 eV from Γ to the zone's boundary. At the charge +1, r²SCAN+rVV10 has another shape or spin than HSE06, and rev-vdW-DF2 starts from that. At the charge +1 the same atoms were 0.9 eV lower as another defect, in r²SCAN+rVV10's rough search, which isn't counted. At the charge 0 the same atoms were 0.7 eV lower as another defect, in HSE06, which isn't counted.", "HSE06": -1.15, "screened hybrid": -1.1, "r²SCAN+rVV10": -1.04, "rev-vdW-DF2": -0.98}, {"member": "Zr_Mo–H_ad in MoTe₂", "note": "HSE06's gap is 1.57 eV. At the charge 0 the same atoms were 0.9 eV lower as another defect, in HSE06, which isn't counted.", "HSE06": -0.89, "screened hybrid": -0.82, "r²SCAN+rVV10": -0.76, "rev-vdW-DF2": -0.73}], "agreement": {"margin": 0.1, "all methods": {"on_each_member's_sign": {"agree": 5, "disagree": 0}, "on_each_pair's_order": {"agree": 6, "disagree": 0, "too_close_to_tell": 4}}, "screened hybrid against HSE06": {"on_each_member's_sign": {"agree": 5, "disagree": 0}, "on_each_pair's_order": {"agree": 6, "disagree": 0, "too_close_to_tell": 4}, "mean_difference": 0.044, "mean_absolute_difference_as_percent_of_the_mean_size": 3.8, "mean_absolute_difference_in_changes_between_members_as_percent_of_their_mean_size": 10.4}, "r²SCAN+rVV10 against HSE06": {"on_each_member's_sign": {"agree": 5, "disagree": 0}, "on_each_pair's_order": {"agree": 6, "disagree": 0, "too_close_to_tell": 4}, "mean_difference": 0.114, "mean_absolute_difference_as_percent_of_the_mean_size": 9.9, "mean_absolute_difference_in_changes_between_members_as_percent_of_their_mean_size": 18.8}, "rev-vdW-DF2 against HSE06": {"on_each_member's_sign": {"agree": 4, "disagree": 0}, "on_each_pair's_order": {"agree": 3, "disagree": 0, "too_close_to_tell": 3}, "mean_difference": 0.155, "mean_absolute_difference_as_percent_of_the_mean_size": 13.9, "mean_absolute_difference_in_changes_between_members_as_percent_of_their_mean_size": 36.4}}}, {"quantity": "the (0/-1) level, in eV above the middle of each method's own gap", "methods_and_checks": ["Plane-wave DFT, of single defects or pairs in free-standing monolayers, in cells of 72 to 252 sites at Γ, with no spin–orbit coupling. Each charge's lowest shape and spin was searched for, and charged cells are corrected to a lone defect. HSE06, r²SCAN+rVV10 and rev-vdW-DF2 are relaxed on their own lattices. The screened hybrid, whose exact exchange follows the sheet's screening, is a single point on HSE06's structure. X_Y is X on a site of Y, v a vacancy, ad an adatom and i an interstitial. The levels missed their lab check, by about 15% of the gap against 12 that were measured on substrates, and ordered those no better than chance. HSE06's type of doping was right in 24 of 26 cases. No formation energy was checked against a measurement."], "members": [{"member": "Zr_Mo–H_ad in MoS₂", "note": "HSE06's gap is 2.22 eV. At the charge 0 the same atoms were 0.1 eV lower as another defect, in HSE06, which isn't counted. At the charge -1 the same atoms were 0.2 eV lower as another defect, in r²SCAN+rVV10's rough search, which isn't counted.", "HSE06": -0.24, "screened hybrid": -0.21, "r²SCAN+rVV10": -0.18, "rev-vdW-DF2": -0.22}, {"member": "Zr_W–H_ad in WS₂", "note": "HSE06's gap is 2.36 eV. At the charge 0 the same atoms were 0.4 eV lower as another defect, in HSE06, which isn't counted. At the charge -1 the same atoms were 0.4 eV lower as another defect, in r²SCAN+rVV10's rough search, which isn't counted.", "HSE06": -0.36, "screened hybrid": -0.33, "r²SCAN+rVV10": -0.28, "rev-vdW-DF2": -0.32}, {"member": "Zr_W–H_ad in WSe₂", "note": "HSE06's gap is 2.08 eV. In r²SCAN+rVV10 with spin–orbit coupling a carrier spreads over the cell, unlike in HSE06. At the charge 0 the same atoms were 0.9 eV lower as another defect, in HSE06, which isn't counted. At the charge -1 the same atoms were 0.9 eV lower as another defect, in r²SCAN+rVV10's rough search, which isn't counted.", "HSE06": -0.39, "screened hybrid": -0.36, "r²SCAN+rVV10": -0.32, "rev-vdW-DF2": -0.31}, {"member": "Zr_Mo–H_ad in MoSe₂", "note": "HSE06's gap is 1.98 eV. At the charge 0 the same atoms were 0.7 eV lower as another defect, in HSE06, which isn't counted. At the charge -1 the same atoms were 0.7 eV lower as another defect, in r²SCAN+rVV10's rough search, which isn't counted.", "HSE06": -0.28, "screened hybrid": -0.26, "r²SCAN+rVV10": -0.23, "rev-vdW-DF2": -0.26}, {"member": "Zr_Mo–H_ad in MoTe₂", "note": "HSE06's gap is 1.57 eV. At the charge 0 the same atoms were 0.9 eV lower as another defect, in HSE06, which isn't counted. At the charge -1 the same atoms were 0.9 eV lower as another defect, in r²SCAN+rVV10's rough search, which isn't counted.", "HSE06": -0.19, "screened hybrid": -0.16, "r²SCAN+rVV10": -0.15, "rev-vdW-DF2": -0.16}], "agreement": {"margin": 0.1, "all methods": {"on_each_member's_sign": {"agree": 5, "disagree": 0}, "on_each_pair's_order": {"agree": 2, "disagree": 0, "too_close_to_tell": 8}}, "screened hybrid against HSE06": {"on_each_member's_sign": {"agree": 5, "disagree": 0}, "on_each_pair's_order": {"agree": 4, "disagree": 0, "too_close_to_tell": 6}, "mean_difference": 0.028, "mean_absolute_difference_as_percent_of_the_mean_size": 9.6, "mean_absolute_difference_in_changes_between_members_as_percent_of_their_mean_size": 3.8}, "r²SCAN+rVV10 against HSE06": {"on_each_member's_sign": {"agree": 5, "disagree": 0}, "on_each_pair's_order": {"agree": 3, "disagree": 0, "too_close_to_tell": 7}, "mean_difference": 0.06, "mean_absolute_difference_as_percent_of_the_mean_size": 20.5, "mean_absolute_difference_in_changes_between_members_as_percent_of_their_mean_size": 19.2}, "rev-vdW-DF2 against HSE06": {"on_each_member's_sign": {"agree": 5, "disagree": 0}, "on_each_pair's_order": {"agree": 2, "disagree": 0, "too_close_to_tell": 8}, "mean_difference": 0.038, "mean_absolute_difference_as_percent_of_the_mean_size": 13.0, "mean_absolute_difference_in_changes_between_members_as_percent_of_their_mean_size": 26.9}}}]}